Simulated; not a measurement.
{"formula": "K2Te3", "space_group": "Pnma", "property": "relaxed structure and formation energy", "method": {"name": "r²SCAN+rVV10", "program": "dft", "known_error": "On compounds with a large volume per atom in our tests, it missed measured formation enthalpies by 0.06 eV per atom and volumes by 1.7% on average. Its competing phases and elements may have used one too. Put on one zero, their energies agreed within 0.13 meV per atom in nine of ten, but about one magnetic run in fifty ended in another state."}, "notes": ["A learned potential took the relaxation's first steps, and DFT finished it. No distortion of lower symmetry was looked for, except any that an order of spins or orbitals brings, so the crystal may be unstable against one.", "The values with spin–orbit coupling rest on a further run, with no atom moved. All the others leave it out.", "The hull is built from a list of measured and predicted phases of these elements, in the same method. Most of those were relaxed by a learned potential and then loosely by DFT, which in a few left the potential's cell as it was.", "A label such as Te1 counts that element's sites, in the structure's order.", "The formation energy is relative to bcc K and trigonal Te.", "Without spin–orbit coupling, a narrow gap in r²SCAN+rVV10 of a compound of Sb, Te, Hg or Tl can be too wide as well as too narrow."], "caution": "Some of these results are doubtful; see the notes after them.", "values": {"formation_energy_eV_per_atom": -0.859, "energy_above_hull_meV_per_atom": 0, "cohesive_energy_eV_per_atom": 2.73, "band_gap_eV": 0.82, "gap_is_direct": false, "least_direct_gap_eV": 1.06, "density_g_per_cm3": 4.16, "volume_Å3_per_atom": 36.8, "magnetic_order": "none", "formation_energy_with_spin_orbit_eV_per_atom": -0.855, "band_gap_with_spin_orbit_eV": 0.8, "least_direct_gap_with_spin_orbit_eV": 0.97, "dimensions_of_bonding": 3, "is_polar": false, "nearest_neighbours_Å": {"Te–Te": 2.85, "K–Te": 3.49}, "neighbours": {"K": "8 Te at 3.49 to 3.90 Å [2 more Te at 4.54 to 4.62 Å]", "Te1": "1 Te at 2.85 Å and 6 K (2 at 3.54, 2 at 3.62 and 2 at 3.68 Å)", "Te2": "1 Te at 2.85 Å and 6 K (2 at 3.49, 2 at 3.59 and 2 at 3.90 Å)", "Te3": "2 Te at 2.85 Å (102° apart) and 4 K (2 at 3.54 and 2 at 3.72 Å)"}, "lowest_mixture_of_other_formulas": [{"formula": "K2Te2", "space_group": "Pbam", "share_of_atoms": 0.533, "formation_energy_eV_per_atom": -1.014, "structure_is_by_analogy": true}, {"formula": "K2Te5", "space_group": "C2/m", "share_of_atoms": 0.467, "formation_energy_eV_per_atom": -0.619, "structure_is_by_analogy": true}], "energy_above_that_mixture_meV_per_atom": -29}, "measured": ["Measured at an unlisted temperature: a = 15.938 Å, b = 10.097 Å and c = 4.686 Å (Angewandte Chemie (German Edition) 90, 731, 1978; COD 1535995). The relaxed volume is 2.4% smaller. In the measured cell, the relaxed fractional coordinates put every atom within 0.08 Å of its measured place.", "Measured: volume 38.32 Å³/atom (diffraction).", "Measured: volume 37.70 Å³/atom (diffraction)."], "structure": {"cell": {"a": 15.983, "b": 10.077, "c": 4.569}, "sites": [["K", "8d", 0.1232, 0.0296, 0.2199], ["Te", "4c", 0.0169, 0.25, 0.696], ["Te", "4c", 0.2392, 0.25, 0.7915], ["Te", "4c", 0.3767, 0.25, 0.1882]], "relaxed_in": "r²SCAN+rVV10", "before_relaxation": {"source": "a measured one from the Crystallography Open Database", "space_group": "Pnma", "cell": {"a": 15.938, "b": 10.097, "c": 4.686}, "sites": [["K", "8d", 0.1224, 0.0303, 0.2108], ["Te", "4c", 0.0185, 0.25, 0.6848], ["Te", "4c", 0.2406, 0.25, 0.798], ["Te", "4c", 0.3777, 0.25, 0.1733]]}}, "notes_on_the_results": {"notes": ["Learned potentials relaxed some other structures of this formula and put them higher, and DFT didn't calculate them, so one may still be lower.", "No moments survive from a start with parallel spins.", "The band gap is indirect, from a point near k = (0.22, 0, 0) to a point near k = (0, 0, 0.2). At their nearest, the two edges' k-points lie 0.29 Å⁻¹ apart. The least direct gap lies at a point near k = (0, 0, 0.17). Here k is in the reciprocal axes of the conventional cell."]}, "run_times": {"relaxation_and_ground_state": ["r²SCAN+rVV10 single point (20 atoms, 16 k-points, spin-polarised): 19 s on 16 vCPUs (AMD EPYC).", "r²SCAN+rVV10 single point (20 atoms, 16 k-points): 14 s on 4 vCPUs (Intel Xeon 6975P-C).", "r²SCAN+rVV10 relaxation (20 atoms, 30 k-points, 10 steps): 31 s on 16 vCPUs (AMD EPYC).", "r²SCAN+rVV10 relaxation (20 atoms, 60 k-points, 2 steps): 74 s on 4 vCPUs (Intel Xeon Platinum 8488C).", "r²SCAN+rVV10 single point with band energies, 2 runs (20 atoms, 36 k-points): 13 s (bands at 31 k-points) and 37 s (bands at 73 k-points) on 16 vCPUs (AMD EPYC).", "r²SCAN+rVV10+SOC single point with band energies (20 atoms, 16 k-points, bands at 16 k-points): 35 s on 16 vCPUs (AMD EPYC).", "Together these used 42 vCPU-minutes."]}}